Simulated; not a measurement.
{"property": "binding of a point defect to a dislocation", "host": "GaSb", "host_structure": "zinc-blende", "dislocation": "90° Shockley partial", "burgers_vector": "1/6⟨112⟩, 2.50 Å long", "line": "⟨110⟩", "glide_plane": "{111}", "core": "Ga core", "form": "glide set, with the double-period reconstruction", "defect": "O in place of Sb", "series": ["Substitutes for Sb, and its vacancy, at the 90° Shockley partial (Ga core; double period) in GaSb, by defect", "O in place of Sb at the dislocations of GaSb, by dislocation"], "definition": "The defect's energy in the perfect crystal less that at its best place found at the core, each over the same cell without it, so that a positive value means attraction. The defect is defined by the atoms added and removed, and may take any shape. The main value has the Fermi level at the middle of each method's own gap, and on each side the charge that HSE06 makes stable there, among those found. The cores' own bands keep their filling.", "cell": "A periodic cell of 576 atoms, 17.3 Å long along the line, has two straight dislocations of opposite sign, joined by a ribbon of intrinsic stacking fault. Each lies 21 Å from the nearest other, and the cell was strained to cancel its mean stress, except along the line. The two cores are chemically unlike, and can carry opposite charges, which shifts each one's electrostatic potential. One dislocation takes the defect.", "method": "Plane-wave PAW DFT in our DFT code, at 0 K, with no vibrations or spin–orbit coupling. Every run has a cutoff of 330 eV (the middle of its fade, and below the program's default for many elements), with our DFT code's larger frozen core for Sb, and Gaussian smearing of 0.01 eV. r²SCAN relaxed the structures, at its own lattice. The values in HSE06 and a dielectric-dependent r²SCAN hybrid (6.4% exact exchange, which is 1/ε∞ in r²SCAN) are single points on those. Each supercell's energy follows our DFT code's search for lower electronic states, magnetic ones included. The reference is a perfect supercell of 576 atoms with the same length along the line. Forces are under 0.02 eV/Å, at the k-point (¼, ¼, ¼). Charged cells have Kumagai and Oba's correction, with r²SCAN's static permittivity (a mean of 16.8), and the two cells are aligned by the potential at the atoms farthest from the cores. A charge counts only where our own test finds its carriers bound to the defect, and not spread through the cell or along a core. A carrier that only a hybrid's own relaxation would trap is missed.", "search": "At the core the learned potential PET-MAD made 64 relaxations, from unlike sites and from random leaps. At each charge of the main search another learned potential relaxed 44 starts. DFT relaxed 19 structures: the lowest of those and some sites picked for their strain or bonding, and at other charges its own lowest and some with a bond opened. The perfect crystal was searched likewise, with 23 in DFT.", "known_errors": "This kind of calculation missed its small check against measurements. In Si, r²SCAN binds neutral O 44% and neutral B 90% more strongly than measured, and neutral Au 53% more weakly, though measurements average over sites. A weaker check of sites, mostly against images of nitride alloys, passed with 9 of 10: in eight cases in GaN, AlN and diamond (four from one experiment) r²SCAN puts the solute on the observed side of the core, as its size alone would, and in GaN it picks the dislocation that gathers more Al, but not the one that gathers more Mg. Binding energies in other hosts, and the charge levels, are unchecked. In 15 repeats, a cell with 1.8 times the atoms changed r²SCAN's binding by 0.025 eV (3%) on average, and by up to 0.08 eV (20%) for a charged dopant in GaAs. In 5, a longer line changed it by 0.016 eV (1%) on average. In 29 random cases, two searches from different seeds, one twice as wide and neither with exchanges of atoms, gave main values within 0.05 eV in 25. For a vacancy and an interstitial in SiC they differed by 0.6 and 0.7 eV (19 and 66%). In 6 cases the energy at some charge differed by over 0.1 eV, so the other charges and the levels are less sure. On 67 bindings in 14 semiconductors, r²SCAN in VASP differed by 0.024 eV (2%) on average, and at most by 0.18 eV (43%), for Cu in InP. That leaves out five in which VASP ended in another spin state, and those in which it gave no value. In 58 tests of r²SCAN, PBEsol and RPBE on small cells, these settings gave forces within 0.5% of those at 600 eV with the default cores.", "doubts": ["A charged defect's binding here includes the electrostatic potential of a charged line, which depends on the distance to the other core, and in a real crystal on its screening.", "Some of these results are doubtful; see the notes after them."], "charge": {"at_the_core": 1, "in_the_perfect_crystal": -1}, "binding_energy_eV": {"r²SCAN": 1.02, "HSE06": 1.17, "dielectric-dependent r²SCAN hybrid": 1.09}, "agreement": "All find attraction. They span 0.15 eV, or 14% of their mean size.", "by_charge": {"+1": {"r²SCAN at the core": "3 Ga at 1.95–2.02 Å, 0.0 μB", "r²SCAN in the perfect crystal": "3 Ga at 2.01 Å, 0.0 μB", "binding_eV": {"r²SCAN": 1.1, "HSE06": 1.17}}, "0": {"r²SCAN at the core": "3 Ga at 1.92–2.01 Å, 1.0 μB", "r²SCAN in the perfect crystal": "3 Ga at 2.00 Å, 1.0 μB", "binding_eV": {"r²SCAN": 1.15}}, "−1": {"r²SCAN at the core": "3 Ga at 1.93–2.01 Å, 0.0 μB", "r²SCAN in the perfect crystal": "3 Ga at 1.96–2.00 Å, 0.0 μB", "binding_eV": {"r²SCAN": 1.02, "HSE06": 1.03}}, "−2": {"r²SCAN at the core": "not calculated", "r²SCAN in the perfect crystal": "3 Ga at 1.93–2.01 Å, 1.0 μB, and metastable, as freeing carriers to a band gains 0.47 eV"}, "−3": {"r²SCAN at the core": "changes the other dislocation's bonds, probably by passing carriers to it", "r²SCAN in the perfect crystal": "2 Ga at 1.78–1.80 Å, 0.0 μB, and metastable, as freeing carriers to a band gains 0.41 eV"}}, "charge_levels": {"about": "Transitions between the charges that count, in eV above the perfect crystal's valence edge, so with no shallow, hydrogen-like ones. HSE06 has only the charges that r²SCAN makes stable, or nearly so, in or near its gap, at the core or in the crystal. The core's are given only within the window in which the clean core stays neutral, as judged by the clean array's bands and by opening a bond to trap two carriers.", "r²SCAN": {"crystal's_gap": 0.42, "in_the_perfect_crystal": {"+1/−1": 0.17}, "window": [0.07, 0.37], "at_the_core": {"+1/−1": 0.21}, "binding_eV_with_the_Fermi_level_at_the_window's_ends": [1.1, 1.02]}, "HSE06": {"crystal's_gap": 0.78, "in_the_perfect_crystal": {"+1/−1": 0.39}, "window": [0.1, 0.68], "at_the_core": {"+1/−1": 0.46}, "binding_eV_with_the_Fermi_level_at_the_window's_ends": [1.17, 1.03]}}, "by_place": {"about": "r²SCAN's binding at each unlike place that it relaxed, with the charge +1 there and in the perfect crystal.", "columns": ["x from the core's middle (Å)", "y", "the clean site's volume (% over the crystal's)", "nearest atoms", "binding (eV)"], "rows": [[0.4, 2.7, -0.4, "3 Ga at 1.95–2.02 Å", 1.1], [0.9, -0.9, 2.6, "3 Ga at 1.97–2.01 Å", 1.07], [-4.6, -0.1, -2.6, "3 Ga at 1.93–2.02 Å", 1.05], [3.8, 2.8, -3.3, "3 Ga at 1.95–2.04 Å", 0.97], [-1.2, -0.1, 2.7, "3 Ga at 1.92–2.01 Å", 0.9], [-1.1, 0.0, 2.7, "3 Ga at 1.94–2.12 Å", 0.79], [-3.4, -4.5, 6.9, "3 Ga at 2.01–2.03 Å", 0.12], [11.8, 9.7, 0.2, "3 Ga at 2.01–2.02 Å", -0.03, "between the dislocations"]]}, "structures_in_r²SCAN": {"about": "Of the main states. Atoms are given in Å from the guest, with z along the line, and at the core y normal to {111}. The crystal's nearest neighbours are 2.66 Å apart. A Löwdin charge depends on its basis, and suits only a comparison of the two places.", "clean_core": {"period_ang": 8.67, "in_8.67_ang_of_line": {"rings_of_3_4_5_or_7_atoms": {"5": 4, "7": 8}, "atoms_without_their_four_usual_neighbours": {"Ga bonded to 1 Ga and 3 Sb": 4}}, "shortest_and_longest_bonds_ang": {"Ga–Sb": [2.61, 2.79], "Ga–Ga": [2.49, 2.5]}, "least_and_greatest_bond_angle_deg": [91, 135]}, "at_the_core": {"ang_from_the_core's_middle": 2.8, "side": "the extra half-plane's (compressed)", "clean_site's_Voronoi_volume_percent_over_the_crystal's": -0.4, "clean_site's_neighbours": {"Ga": 4}, "electron's_potential_energy_at_the_clean_site_over_the_far_atoms'_eV": 0.43, "nearest_atoms": "3 Ga at 1.95–2.02 Å", "ang_off_its_site": 0.83, "host_atoms_that_moved_over_0.3_bonds": 0, "Lowdin_charge_e": -0.68, "moment_added_to_the_cell_muB": 0.0, "charge_correction_eV": 0.05, "atoms": ["O 0.00 0.00 0.00", "Ga -1.28 0.79 -1.25", "Ga 1.66 0.89 0.54", "Ga 0.38 -1.98 -0.19", "Sb 3.24 0.21 -1.45", "Sb -0.44 0.04 -3.65", "Ga 2.69 -2.33 -1.06", "Sb -1.24 -3.37 -1.79", "Sb 0.24 -3.22 2.40", "Sb -3.85 0.04 -1.22", "Sb 2.91 0.04 2.80", "Sb -1.59 3.49 -1.31", "Sb 1.90 3.56 0.80", "Ga -1.94 1.32 3.42", "Ga 2.01 0.96 -3.65", "Ga -3.74 -2.64 -1.22"]}, "in_the_perfect_crystal": {"nearest_atoms": "3 Ga at 1.96–2.00 Å", "ang_off_its_site": 0.8, "host_atoms_that_moved_over_0.3_bonds": 1, "Lowdin_charge_e": -0.68, "moment_added_to_the_cell_muB": 0.0, "charge_correction_eV": 0.03, "atoms": ["O 0.00 0.00 0.00", "Ga 1.78 0.70 -0.40", "Ga -1.25 0.70 1.33", "Ga -0.76 -1.29 -1.32", "Ga -1.68 0.50 -2.90", "Sb -0.33 -0.14 3.67", "Sb 3.34 -0.14 1.58", "Sb 0.72 -3.48 1.25", "Sb 2.02 3.38 -0.63", "Sb -1.58 3.38 1.44", "Sb 3.15 -0.05 -2.69", "Sb -3.93 -0.05 1.36", "Sb 0.73 -3.35 -2.70", "Ga 2.14 0.80 3.73", "Sb -2.72 -3.35 -0.72", "Ga -0.30 -2.81 3.58", "Ga 3.24 -2.80 1.55", "Sb -1.64 3.24 -2.82", "Ga 0.86 4.39 1.51"]}}, "notes_on_the_results": {"doubts": ["Our DFT code warned of gap_may_close in HSE06 and the dielectric-dependent r²SCAN hybrid."]}, "run_times": ["r²SCAN relaxation of the host alone in the dipole's cell, with a search for lower electronic states, in our DFT code (576 atoms): 64 s on one H100.", "a search of a defect's sites and shapes, with the learned potential PET-MAD, 2 runs (576 atoms): 157 to 195 s each on 16 vCPUs (AMD EPYC).", "r²SCAN relaxation of the defect in the dipole's cell, with a search for lower electronic states, in our DFT code, 19 runs (576 atoms): 63 to 199 s each on one H100.", "relaxations with a learned potential, and not DFT, 9 runs (576 atoms): 4 to 13 s each on one shared H100.", "r²SCAN relaxation of the host after the guest has left, in the dipole's cell, with a search for lower electronic states, in our DFT code, 5 runs (576 atoms): 68 to 82 s each on one H100.", "HSE06 single point of the defect in the dipole's cell, with a search for lower electronic states, in our DFT code, 3 runs (576 atoms): 157 to 159 s each on one H100.", "HSE06 single point of the host alone in the dipole's cell, with a search for lower electronic states, in our DFT code (576 atoms): 132 s on one H100.", "r²SCAN relaxation of carriers that the clean core traps, in the dipole's cell, with a search for lower electronic states, in our DFT code, 2 runs (576 atoms): 65 to 146 s each on one H100.", "HSE06 single point of carriers that the clean core traps, in the dipole's cell, with a search for lower electronic states, in our DFT code (576 atoms): 147 s on one H100.", "dielectric-dependent r²SCAN hybrid single point of the defect in the dipole's cell, with a search for lower electronic states, in our DFT code (576 atoms): 177 s on one H100.", "dielectric-dependent r²SCAN hybrid single point of the host alone in the dipole's cell, with a search for lower electronic states, in our DFT code (576 atoms): 180 s on one H100.", "r²SCAN relaxation of the host alone in the perfect supercell, with a search for lower electronic states, in our DFT code (576 atoms): 57 s on one H100.", "r²SCAN relaxation of the defect in the perfect supercell, with a search for lower electronic states, in our DFT code, 23 runs (576 atoms): 65 to 203 s each on one H100.", "HSE06 single point of the defect in the perfect supercell, with a search for lower electronic states, in our DFT code, 3 runs (576 atoms): 151 to 164 s each on one H100.", "HSE06 single point of the host alone in the perfect supercell, with a search for lower electronic states, in our DFT code (576 atoms): 136 s on one H100.", "dielectric-dependent r²SCAN hybrid single point of the defect in the perfect supercell, with a search for lower electronic states, in our DFT code (576 atoms): 184 s on one H100.", "dielectric-dependent r²SCAN hybrid single point of the host alone in the perfect supercell, with a search for lower electronic states, in our DFT code (576 atoms): 161 s on one H100."]}